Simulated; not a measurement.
{"formula": "BaGa12O19", "space_group": "P6_3mc", "property": "spin–orbit splittings at the band edges", "method": {"name": "r²SCAN with spin–orbit coupling", "program": "dft", "known_error": "In our tests on 11 semiconductors with no atom heavier than tellurium, r²SCAN's split-off energies were typically 5% under the measured ones (in Carrier and Wei, arXiv:cond-mat/0403409), while its gaps are usually too narrow, and its spin splittings have had only one test against measurement (Sakano et al., arXiv:1205.3005)."}, "notes": ["The bands, and so the gap, were made self-consistent with spin–orbit coupling, with no atom moved.", "Coordinates of k are in the reciprocal axes of the conventional cell.", "The remaining notes are on the crystal's structure and ground state.", "The gap in r²SCAN is typically 20 to 30% too narrow, by our tests."], "values": {"r²SCAN_gap_without_the_coupling_eV": 3.0, "r²SCAN_gap_with_the_coupling_eV": 3.0, "valence_top_at": "near k = (0.08, 0, 0)", "conduction_bottom_at": "Γ", "valence_spin_splitting_meV": 0, "conduction_spin_splitting_meV": 0, "conduction_spin_splitting_coefficient_α_eV_Å": "under 0.05"}, "structure": {"cell": {"a": 5.808, "c": 23.004}, "sites": [["Ba", "2b", "1/3", "2/3", -0.0004], ["Ga", "2a", 0, 0, 0.0109], ["Ga", "2a", 0, 0, 0.2511], ["Ga", "2b", "1/3", "2/3", 0.2782], ["Ga", "2b", "1/3", "2/3", 0.4402], ["Ga", "2b", "1/3", "2/3", 0.5616], ["Ga", "2b", "1/3", "2/3", 0.7237], ["Ga", "6c", 0.1675, 0.8325, 0.8594], ["Ga", "6c", 0.169, 0.831, 0.143], ["O", "2a", 0, 0, 0.1011], ["O", "2a", 0, 0, 0.3977], ["O", "2b", "1/3", "2/3", 0.196], ["O", "2b", "1/3", "2/3", 0.8056], ["O", "6c", 0.1549, 0.8451, 0.6984], ["O", "6c", 0.1557, 0.8443, 0.3021], ["O", "6c", 0.182, 0.818, 0.502], ["O", "6c", 0.4972, 0.5028, 0.1029], ["O", "6c", 0.4977, 0.5023, 0.8991]], "relaxed_in": "r²SCAN", "starting_structure": "a calculated one from the Materials Project"}, "ground_state": {"method": "r²SCAN", "program": "dft", "energy_above_hull_meV_per_atom": 0, "magnetic_order": "none"}, "notes_on_the_results": {"notes": ["Without the coupling, neither edge is a threefold level that lies clear of the other bands, so no split-off energy is given.", "Spins at the valence edge: the band's two branches lie within 1 meV of each other. The edge lies 0.104 Å⁻¹ from Γ, where time reversal makes them meet, and 4.1 meV higher than the band there. That is more than the splitting, so the edge has been moved by something else, and no linear coefficient describes it.", "Spins at the conduction edge: the band's two branches lie within 1 meV of each other. Near Γ they have no splitting that is linear in k, or one with a coefficient under 0.05 eV Å."]}, "run_times": {"this_property": ["r²SCAN+SOC single point with band energies (64 atoms, 16 k-points, with a search for the band edges over many further k-points): 5.3 min on 16 vCPUs (AMD EPYC)."]}}